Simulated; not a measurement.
{"formula": "C15H18ClF2NO", "space_group": "C2", "property": "refractive index and optical absorption", "method": {"name": "r²SCAN+rVV10 by independent particles, moved to HSE06's gap, without excitons, local fields, phonons or spin–orbit coupling", "program": "dft", "known_error": "In our tests on three crystals of molecules or rare-gas atoms the refractive index was 6 to 9% too high, partly because their relaxed cells are denser than the measured ones."}, "notes": ["Local fields, which are strong in a molecule or a molecular ion, would lower the index most along its bonds, and can halve the birefringence, though they hardly changed a carbonate's.", "The onsets rest on HSE06's gap, which is too narrow in such crystals, and leave out excitons, which lower a real edge and so take back much of that error, or reverse it. In our two tests, that gap lay 0.3 and 0.4 eV above the measured edge of absorption.", "The remaining notes are on the crystal's structure and ground state.", "In a crystal of molecules, the gap in r²SCAN+rVV10 was typically 35 to 45% narrower than by G₀W₀ in our tests."], "values": {"refractive_index_at_long_wavelengths": 1.69, "electronic_permittivity": 2.86, "refractive_index_at_589_nm": 1.72, "refractive_index_at_589_nm_by_polarisation": {"along b": 1.67, "at 9° from a": 1.71, "nearly perpendicular to the ab plane": 1.77}, "birefringence_at_long_wavelengths": 0.091, "birefringence_at_589_nm": 0.102, "abbe_number": 37, "onset_of_direct_absorption_at_1_per_μm_eV": 5.11, "onset_above_band_gap_eV": 0.07, "onset_of_direct_absorption_at_10_per_μm_eV": 5.31, "direct_absorption_at_589_nm_per_μm": 0, "efficiency_of_an_ideal_solar_cell_0.5_μm_thick_by_direct_absorption_percent": 0.0}, "structure": {"cell": {"a": 14.669, "b": 11.413, "c": 8.807, "beta": 117.15}, "sites": [["C", "4c", 0.0647, 0, 0.3286], ["C", "4c", 0.071, 0.3934, 0.8328], ["C", "4c", 0.0872, 0.6639, 0.301], ["C", "4c", 0.1123, 0.9893, 0.2089], ["C", "4c", 0.1183, 0.2485, 0.6965], ["C", "4c", 0.123, 0.6198, 0.1907], ["C", "4c", 0.1239, 0.488, 0.7804], ["C", "4c", 0.1374, 0.6347, 0.4733], ["C", "4c", 0.148, 0.0912, 0.1471], ["C", "4c", 0.1399, 0.9527, 0.5042], ["C", "4c", 0.1757, 0.3344, 0.6409], ["C", "4c", 0.2099, 0.5496, 0.2531], ["C", "4c", 0.2223, 0.5602, 0.535], ["C", "4c", 0.2275, 0.0188, 0.2847], ["C", "4c", 0.2387, 0.0202, 0.5747], ["H", "4c", -0.0071, 0.9511, 0.275], ["H", "4c", 0.0042, 0.4312, 0.8384], ["H", "4c", 0.0207, 0.7213, 0.2531], ["H", "4c", 0.0469, 0.092, 0.3382], ["H", "4c", 0.0709, 0.5223, 0.6556], ["H", "4c", 0.0864, 0.6449, 0.0574], ["H", "4c", 0.087, 0.1795, 0.6008], ["H", "4c", 0.0894, 0.9153, 0.1213], ["H", "4c", 0.1124, 0.6723, 0.5613], ["H", "4c", 0.1231, 0.3571, 0.958], ["H", "4c", 0.1082, 0.9563, 0.5947], ["H", "4c", 0.1257, 0.3698, 0.5151], ["H", "4c", 0.1525, 0.5606, 0.8709], ["H", "4c", 0.1704, 0.2099, 0.8192], ["H", "4c", 0.1545, 0.8598, 0.493], ["H", "4c", 0.2407, 0.5177, 0.1696], ["H", "4c", 0.2427, 0.2933, 0.6406], ["H", "4c", 0.2374, 0.8979, 0.1134], ["O", "4c", 0.0346, 0.303, 0.708], ["N", "4c", 0.2127, 0.4351, 0.7644], ["Cl", "4c", 0.1617, 0.8078, 0.9015], ["F", "4c", 0.1312, 0.2008, 0.1834], ["F", "4c", 0.1403, 0.0874, 0.9888]], "relaxed_in": "r²SCAN+rVV10", "starting_structure": "a measured one from the Crystallography Open Database"}, "ground_state": {"method": "r²SCAN+rVV10", "program": "dft", "energy_above_hull_meV_per_atom": 225, "magnetic_order": "none"}, "notes_on_the_results": {"notes": ["Every transition is moved up by 0.96 eV, which makes the least direct gap 5.08 eV, as in HSE06. The band gap in HSE06 is 5.04 eV, and without phonons nothing is absorbed between the two.", "The transition across r²SCAN+rVV10's least direct gap, at Γ, is forbidden or nearly so: its Kane energy 2|p|²/m is under 0.01 eV. The first transition at that point whose mean Kane energy is 1 eV or more lies 0.58 eV higher.", "Some polarisation reaches 1 per μm at 5.09 eV, and at 5.20 eV all of them do, a spread of 0.10 eV. The first polarisation lies nearly perpendicular to the ab plane and the last at 8° from a, 84° apart.", "Up to 12 eV, the mean ε₂, smoothed by 0.1 eV, has a peak of 3.3 at 6.0 eV.", "The remaining notes are on the crystal's structure and ground state.", "Its volume ends 6% smaller than in the measured structure from which it began. The calculation leaves out thermal and zero-point expansion."]}, "run_times": {"this_property": ["HSE06 single point with band energies (76 atoms, 12 k-points, bands at 3 k-points): 88 s on 32 vCPUs (Intel Xeon).", "r²SCAN+rVV10 single point with independent-particle optics (76 atoms, 32 k-points, 279 bands, k·p interpolation between the k-points): 1.7 min on 16 vCPUs (Intel Xeon).", "r²SCAN+rVV10 single point with independent-particle optics (76 atoms, 32 k-points, 1 k-point for the optics, 110 empty bands): 55 s on 16 vCPUs (Intel Xeon).", "Together these used 89 vCPU-minutes."]}}